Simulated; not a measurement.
{"conductor": "CuAl2 (θ phase)", "boundary": "(112)[1-10] symmetric tilt boundary", "disorientation_deg": 59, "guest": "Ni in place of Al", "series": ["The resistance that guests add to the (112)[1-10] symmetric tilt boundary of CuAl2 (θ phase)", "The resistance that Ni adds to conductors' grain boundaries"], "method": "Landauer transmission at zero bias between two semi-infinite perfect crystals, from plane-wave PAW DFT in our DFT code, in r²SCAN, PBEsol and LAK (the meta-GGA of Lebeda, Aschebrock and Kümmel), all on one structure. The junction's potential comes from a slab of 275 atoms, with about 15 Å or more of each crystal, k-points that span 38 Å or more, a Gaussian smearing of 0.1 eV and no search for lower electronic states. Each crystal's potential comes from a bulk run of its own. The plane waves fade out smoothly around 480 eV in r²SCAN, 360 eV in PBEsol and 570 eV in LAK. The conductance per area, G, is averaged over the electrons' energies at 300 K, with the atoms at rest, and is summed over 434 inequivalent k-points in r²SCAN, which the program refined. With G₁ and G₂ the perfect crystals' ballistic conductances, the specific resistance is 1/G − (1/G₁ + 1/G₂)/2, a formula that takes the arriving electrons' directions to be randomised. 1 fΩ m² is 10⁻¹⁵ Ω m². Those sizes and methods are of the cell with 1.21 guests per nm². The clean boundary has the same cutoffs, in its own repeat.", "structure_found_by": "The clean boundary is flat, ordered and at 0 K. 14,672 trials on interatomic potentials, ranked by the learned potential PET-MAD, proposed its forms, at the crystal's own composition. r²SCAN relaxed the best in a periodic bicrystal, whose boundaries are about 12 Å apart, and this is the lowest that ended soundly, or the simplest that ties with it. It was then set between two perfect crystals at r²SCAN's lattice, which were held at the offset of that bicrystal's grains, and r²SCAN relaxed the 18 Å between them again, in a slab with about 7 Å or more of each. At 1.21 guests per nm², a learned potential proposed the guest's sites, r²SCAN relaxed 12 of them, and the lowest sound one was taken. Every cell was relaxed as a bicrystal with guests at one of its two boundaries, whose grains could part and slide, and then between perfect crystals as the clean one was. The guests are an ordered array, and not a random one. The dilute guest had no moment over 0.1 μB, so no cell has spin.", "tests": "On 15 ordered grain boundaries in 11 conductors, 25 Å of each crystal in the slab changed the resistance by at most 0.5%. Relaxing a region about 10 Å thicker around each of those boundaries changed its resistance by at most 2%. As a second code, SIESTA with TBtrans repeated 200 of our smaller ordered boundaries in PBEsol, on the same structures and by the same formula. Of those, 95 had a guest, and 183 were drawn at random. It gave no result on 2 more. Our DFT code's whole resistance differed from SIESTA's by a median 1.3%, and by at most 20%. In seven null tests, in which the guest was the host's own atom in a shaken supercell, the resistance came within 1.5% of the clean boundary's, and our margin for a real change is twice that. Without the refined run, what the guests add in the main method moved by a median 0.2% of the clean boundary's resistance, and by at most 3%, in 51 cells of 19 cases. A null test at copper's coherent twin was then 3.6% off, so without that run the margin is 7% at a boundary that reflects under a tenth.", "lab_check": "We found no usable measurement of what a known amount of an impurity adds to a boundary's resistance. On elemental metals' clean boundaries this method missed its lab check, as in earlier studies, since real polycrystals resisted up to several times as much.", "doubts": ["Some of these results are doubtful; see the notes after them."], "the_dilute_site": {"about": "In r²SCAN, PBEsol and RPBE, on r²SCAN's structures, scaled to each method's lattice, at a fixed length and at 0 K. A negative energy favours the boundary over the guest's lowest such site in the bulk. In 20 tests, twice the area moved such an energy by about 0.04 eV on average (3 to 6% of the mean size), and by 0.2 eV at most. The lab check above isn't of these energies.", "sort": "in place of Al", "distance_from_the_boundary's_plane_A": 0.53, "segregation_energy_eV": {"r²SCAN": -1.05, "PBEsol": -1.0, "RPBE": -0.96}}, "by_coverage": [{"guests_per_nm2": 1.21, "guests'_spacing_along_their_rows_and_between_those_A": [9.8, 8.5], "doubts": ["Some of these results are doubtful; see the notes after them."], "results": {"r²SCAN": {"specific_resistance_fOhm_m2": 0.694, "conductance_per_fOhm_m2": 0.5884, "perfect_crystal's_ballistic_conductance_per_fOhm_m2": 0.994, "percent_of_channels_reflected": 40.8, "program's_estimate_of_the_k_sum's_error_in_the_conductance_percent": 0.9}, "PBEsol": {"specific_resistance_fOhm_m2": 0.606, "conductance_per_fOhm_m2": 0.6331, "perfect_crystal's_ballistic_conductance_per_fOhm_m2": 1.03, "percent_of_channels_reflected": 38.4, "program's_estimate_of_the_k_sum's_error_in_the_conductance_percent": 0.8}, "LAK": {"specific_resistance_fOhm_m2": 0.726, "conductance_per_fOhm_m2": 0.5705, "perfect_crystal's_ballistic_conductance_per_fOhm_m2": 0.974, "percent_of_channels_reflected": 41.4, "program's_estimate_of_the_k_sum's_error_in_the_conductance_percent": 0.9}}, "clean_boundary's_specific_resistance_fOhm_m2": {"r²SCAN": 0.588, "PBEsol": 0.516, "LAK": 0.612}, "added_resistance_fOhm_m2": {"r²SCAN": 0.106, "PBEsol": 0.091, "LAK": 0.114}, "added_as_percent_of_the_clean": {"r²SCAN": 18, "PBEsol": 18, "LAK": 19}, "agreement": "All 3 methods with a value have it raise the resistance, by 18% to 19%.", "in_r²SCAN": {"guest's_neighbours_within_1.25_times_its_shortest_bonds_A": {"Al": [2.32, 2.41, 2.46, 2.57, 2.58, 2.62], "Cu": [2.49, 2.52, 2.71]}, "widening_over_the_clean_boundary_A": 0.02, "grains'_slide_from_the_start_A": 0.16, "largest_change_in_a_distance_under_3.5_A_from_the_start_A": 0.27, "guest's_Bader_charge_e": "left out, as the program doubted its basins"}, "notes_on_the_results": {"doubts": ["In r²SCAN and PBEsol and LAK this cell or the clean one lacks the second, refined self-consistent run, so their difference is less sure."]}}], "the_boundary": {"about": "In r²SCAN, for the clean boundary in the periodic bicrystal. A bond joins unlike atoms within 3.2 Å. An atom is disturbed if its neighbours lie, as a root mean square, over a tenth of the shortest bond from their places in either grain. So small an energy is sensitive to the k-points. ", "lattice_constants_A": [6.001, 6.001, 4.8], "energy_J_m2": 0.232, "excess_volume_A3_per_A2": 0.06, "repeat's_area_A2": 82.8, "the_boundary's_plane_is": "no mirror or glide plane", "disturbed_atoms_per_nm2": 41.1, "net_bonds_missing_per_nm2": -7.3, "shortest_distances_A": {"bicrystal": {"Al–Al": 2.61, "Al–Cu": 2.39, "Cu–Cu": 2.39}, "bulk": {"Al–Al": 2.7, "Al–Cu": 2.56, "Cu–Cu": 2.4}}}, "structure_at_1.21_guests_per_nm2": {"guest's_place_among_the_atoms_between_counted_from_0": 48, "repeat_in_the_plane_A": [[8.4873, 4.8752, 0.0], [0.0, 9.7504, 0.0]], "lower_crystal": {"fills_the_heights_below_A": 3.464, "vectors_A": [[0.0, 4.8752, 0.0], [-8.4873, 0.0, 0.0], [4.2436, -1.1814, 2.089]], "atoms_A": [["Cu", 3.228, -0.05, 5.886], ["Cu", 3.228, -1.231, 7.975], ["Al", 1.106, 3.564, 6.551], ["Al", 5.349, 0.03, 7.309], ["Al", 3.998, 2.388, 5.886], ["Al", 2.457, 1.206, 7.975]]}, "atoms_between_A": [["Cu", 3.225, 6.005, 3.79], ["Al", 2.461, 8.446, 3.785], ["Cu", 3.23, 10.888, 3.787], ["Al", 2.46, 3.57, 3.79], ["Cu", 7.473, 6.013, 3.784], ["Al", 8.24, 8.45, 3.784], ["Cu", 7.471, 10.886, 3.786], ["Al", 8.239, 13.326, 3.778], ["Al", 5.352, 9.63, 4.454], ["Al", 5.347, 4.755, 4.459], ["Al", 1.109, 1.229, 5.216], ["Al", 1.105, 6.089, 5.215], ["Cu", 7.473, 4.839, 5.866], ["Al", 6.708, 7.272, 5.871], ["Cu", 7.466, 9.717, 5.873], ["Al", 6.704, 12.163, 5.88], ["Cu", 3.236, 9.714, 5.869], ["Al", 3.997, 2.392, 5.893], ["Cu", 3.222, 4.818, 5.885], ["Al", 4.0, 7.261, 5.875], ["Al", 1.099, 8.454, 6.474], ["Al", 1.11, 3.575, 6.542], ["Al", 5.341, 4.918, 7.285], ["Al", 5.356, 9.803, 7.308], ["Al", 8.281, 11.026, 7.915], ["Cu", 7.503, 8.504, 7.947], ["Al", 2.446, 6.081, 7.944], ["Cu", 3.242, 8.498, 7.951], ["Al", 8.243, 6.102, 7.963], ["Al", 2.444, 10.962, 7.974], ["Cu", 7.433, 13.443, 7.991], ["Cu", 3.238, 3.636, 8.001], ["Al", 5.345, 7.255, 8.565], ["Al", 5.373, 12.155, 8.636], ["Al", 1.132, 8.601, 9.208], ["Al", 1.093, 3.693, 9.398], ["Al", 6.838, 9.837, 9.871], ["Al", 3.969, 9.704, 9.98], ["Cu", 3.141, 7.253, 10.113], ["Cu", 3.25, 2.359, 10.129], ["Cu", 7.418, 7.315, 10.137], ["Cu", 7.518, 12.178, 10.139], ["Al", 3.66, 4.798, 10.157], ["Al", 7.3, 4.849, 10.311], ["Al", 1.211, 1.298, 11.057], ["Al", 1.031, 6.154, 11.116], ["Al", 5.357, 6.546, 11.277], ["Al", 5.355, 11.608, 11.377], ["Ni", 0.902, 8.698, 11.516], ["Cu", 5.728, 9.034, 11.867], ["Al", 8.332, 8.641, 11.943], ["Al", 3.197, 8.289, 12.307], ["Cu", 7.086, 13.219, 12.39], ["Al", 3.113, 3.166, 12.428], ["Cu", 3.233, 5.83, 12.462], ["Al", 7.508, 5.934, 13.022], ["Al", 7.319, 10.823, 13.277], ["Cu", 0.988, 7.249, 13.58], ["Cu", 1.017, 2.395, 13.634], ["Al", 5.07, 4.764, 13.644], ["Cu", 5.216, 7.248, 13.646], ["Al", 1.62, 9.742, 13.75], ["Cu", 5.22, 12.116, 13.758], ["Al", 1.522, 4.845, 13.869], ["Al", 4.455, 9.793, 13.988], ["Al", 7.322, 8.405, 14.548], ["Al", 7.396, 13.394, 14.735], ["Al", 3.11, 7.118, 15.088], ["Al", 3.103, 2.281, 15.191], ["Cu", 1.054, 8.396, 15.865], ["Al", 0.235, 1.116, 15.874], ["Cu", 0.995, 3.527, 15.89], ["Al", 0.215, 6.022, 15.912], ["Cu", 5.215, 8.378, 15.888], ["Al", 6.009, 6.003, 15.907], ["Cu", 5.2, 3.565, 15.92], ["Al", 6.019, 10.883, 15.937], ["Al", 3.115, 9.686, 16.553], ["Al", 3.103, 4.864, 16.557], ["Al", 7.347, 8.322, 17.347], ["Al", 7.36, 13.198, 17.423], ["Cu", 0.994, 9.589, 17.977], ["Al", 1.756, 2.274, 17.975], ["Cu", 0.984, 4.712, 17.983], ["Al", 1.768, 7.151, 17.982], ["Al", 4.468, 7.153, 17.986], ["Al", 4.456, 12.03, 17.989], ["Cu", 5.234, 9.59, 17.986], ["Cu", 5.227, 4.719, 18.009], ["Al", 7.353, 10.835, 18.666], ["Al", 7.357, 5.983, 18.661], ["Al", 3.104, 4.641, 19.409], ["Al", 3.114, 9.512, 19.407], ["Cu", 5.231, 5.894, 20.082], ["Al", 6.003, 3.451, 20.093], ["Cu", 5.231, 10.763, 20.078], ["Al", 6.009, 8.325, 20.084], ["Cu", 0.988, 5.888, 20.075], ["Al", 0.222, 3.448, 20.084], ["Cu", 0.995, 1.013, 20.073], ["Al", 0.22, 8.325, 20.084], ["Al", 3.111, 2.264, 20.764], ["Al", 3.109, 7.138, 20.764]], "upper_crystal": {"fills_the_heights_above_A": 21.12, "vectors_A": [[0.0, -4.8752, 0.0], [8.4873, 0.0, 0.0], [-4.2436, 1.1814, 2.089]], "atoms_A": [["Cu", 5.233, 4.699, 17.987], ["Cu", 5.233, 5.881, 20.076], ["Al", 7.355, 1.085, 18.652], ["Al", 3.111, 4.62, 19.41], ["Al", 4.463, 2.262, 17.987], ["Al", 6.003, 3.443, 20.076]]}}, "notes_on_the_results": {"doubts": ["Its disturbed atoms lie in separate layers, or spread over more than 9 Å, so it may include a fault beside the named boundary, and its values are those of the whole.", "Few or none of the search's random starts led straight to this form, so a lower one may well exist."]}, "run_times": ["r²SCAN relaxation between two leads, in our DFT code (179 atoms): 13 s on one H200.", "r²SCAN relaxation of a bicrystal and its third vector, in our DFT code (138 atoms): 105 s on 32 vCPUs (AMD EPYC 9755).", "r²SCAN relaxation of a bicrystal and its third vector, in our DFT code (138 atoms): 13 s on one H100.", "r²SCAN relaxation between two leads, in our DFT code (179 atoms): 134 s on 32 vCPUs (AMD EPYC).", "r²SCAN transmission in our DFT code (275 atoms): 3,144 s on 32 vCPUs (AMD EPYC).", "PBEsol transmission in our DFT code (275 atoms): 2,754 s on 32 vCPUs (AMD EPYC).", "LAK transmission in our DFT code (275 atoms): 15,655 s on 32 vCPUs (AMD EPYC).", "r²SCAN transmission in our DFT code (275 atoms): 382 s on one H100.", "PBEsol transmission in our DFT code (275 atoms): 301 s on one H100.", "LAK transmission in our DFT code (275 atoms): 427 s on one H100."]}